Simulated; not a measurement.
{"formula": "Cr2AlC", "space_group": "P6_3/mmc", "property": "magnetic ordering temperature, exchange couplings and magnons", "method": {"name": "r²SCAN linear response, with a classical Monte Carlo", "program": "The DFT code and UppASD 6.0.2"}, "notes": ["The spins are turned slightly, with all the electrons free to relax, and the energy is mapped on E = −Σ J e·e over pairs of unit vectors, so a positive J favours parallel spins.", "The model leaves out anisotropy, which can hold a collinear order against a small gain.", "The Curie–Weiss temperature is much rougher than an ordering temperature, and can have the wrong sign where couplings compete.", "A coupling's neighbours are the number of such pairs that an atom of its first site has, on average.", "The remaining notes are on the crystal's structure and ground state.", "r²SCAN can give a metal moments that are too large, or that the real one lacks, and can choose the wrong order."], "caution": "Some of these results are doubtful; see the notes after them.", "values": {"neel_temperature_K": null, "mean_field_temperature_K": null, "curie_weiss_temperature_K": -108, "model_keeps_the_order": false, "magnon_bandwidth_meV": null, "mean_spins_with_what_they_induce_μB": {"Cr": 1.38}, "chief_couplings": [{"pair": "Cr–Cr", "distance_Å": 2.74, "neighbours": 1, "spins": "parallel", "J_meV": -8.9}, {"pair": "Cr–Cr", "distance_Å": 2.74, "neighbours": 2, "spins": "opposed", "J_meV": 6.8}, {"pair": "Cr–Cr", "distance_Å": 2.85, "neighbours": 2, "spins": "parallel", "J_meV": -24.2}, {"pair": "Cr–Cr", "distance_Å": 2.85, "neighbours": 4, "spins": "opposed", "J_meV": 0.1}, {"pair": "Cr–Cr", "distance_Å": 3.96, "neighbours": 3, "spins": "parallel", "J_meV": 12.7}, {"pair": "Cr–Cr", "distance_Å": 4.2, "neighbours": 1, "spins": "parallel", "J_meV": 60.3}, {"pair": "Cr–Cr", "distance_Å": 4.88, "neighbours": 2, "spins": "opposed", "J_meV": -7.5}, {"pair": "Cr–Cr", "distance_Å": 4.88, "neighbours": 2, "spins": "opposed", "J_meV": -4.1}, {"pair": "Cr–Cr", "distance_Å": 4.88, "neighbours": 2, "spins": "parallel", "J_meV": -0.5}, {"pair": "Cr–Cr", "distance_Å": 5.08, "neighbours": 4, "spins": "opposed", "J_meV": -10.4}, {"pair": "Cr–Cr", "distance_Å": 5.08, "neighbours": 2, "spins": "parallel", "J_meV": -5.4}, {"pair": "Cr–Cr", "distance_Å": 5.7, "neighbours": 2, "spins": "parallel", "J_meV": 9.6}, {"pair": "Cr–Cr", "distance_Å": 5.7, "neighbours": 4, "spins": "parallel", "J_meV": 2.1}]}, "structure": {"cell": {"a": 2.852, "c": 12.795}, "sites": [["Cr", "4f", "1/3", "2/3", 0.5857], ["Al", "2c", "1/3", "2/3", 0.25], ["C", "2a", 0, 0, 0]], "relaxed_in": "r²SCAN", "starting_structure": "a calculated one from the Materials Project"}, "measured": ["Measurements find no magnetic order, down to 2 K, by magnetic susceptibility (Liu et al., Physical Review B, 2014)."], "ground_state": {"method": "r²SCAN", "program": "dft", "energy_above_hull_meV_per_atom": 0, "magnetic_order": "antiferromagnetic"}, "notes_on_the_results": {"notes": ["In this calculation it is a metal.", "All of one atom's couplings add up to: Cr +64.0 meV. In such a sum each counts as positive where it favours this order. The model fades them out between 12 and 24 Å, and each sum is of the faded ones, though the chief couplings are given whole. Couplings that aren't listed change these sums markedly. Pairs that the crystal's symmetry relates have different couplings in this order, which no Heisenberg model on a rigid lattice would give. One cause may be that the order strains the cell, so that the pairs' lengths differ from those listed by up to 0.07 Å. The couplings are therefore averaged, and then add up to: Cr +104 meV. In the model, parallel spins lie 66 meV per spin above this order, with the structure held.", "Cooled in UppASD, the model ends in a spiral or canted state, 14 meV per spin below this order. That gain is 21.0% of the cooled state's energy. In that state the Cr–Cr pairs at 3.96 Å that are parallel in this order have a mean cosine of −0.35, and the Cr–Cr pairs at 7.20 Å that are parallel in this order have a mean cosine of −0.35. That is for the averaged couplings. With those that were calculated, a small turn lowers this order's energy markedly, so a canted state or another order may lie lower.", "In a classical Monte Carlo (UppASD) the cooled state orders at 239 K, against 509 K in mean field. Since that state isn't the collinear order that was calculated, neither of its temperatures is given as a value. Couplings from small turns may not hold so far from the calculated order, so they suggest only that turning some spins would lower it.", "The response is on a k-mesh of 612 points, with a smearing of 0.1 eV.", "A metal's distant couplings converge slowly. In our test on 142 metals of up to 16 atoms, by the force theorem, a k-mesh 1.5 times as fine, with the couplings faded out by 36 Å, changed the mean-field temperature by a median 1%. It changed those stiffnesses and magnon speeds that we would give as values by a median 3%, and one in ten by over 14%, and it reversed the order's stability against small turns in 9 of the metals.", "The remaining notes are on the crystal's structure and ground state.", "In its magnetic order, a distortion strains the crystal by up to 0.2% and shifts atoms by up to 0.04 Å, which is averaged out in the structure that is given."]}, "run_times": {"this_property": ["r²SCAN single point (16 atoms, 100 k-points, spin-polarised, light settings): 55 s on 4 vCPUs (Intel Xeon).", "r²SCAN single point with exchange couplings (16 atoms, 612 k-points, spin-polarised): 18 min on 16 vCPUs (Intel Xeon).", "UppASD, classical Heisenberg Monte Carlo temperature scan with the model's ground state (8 spins and 10,292 couplings per cell, supercells of some thousands of spins): 12 min on 4 vCPUs (AMD EPYC).", "Together these used 5.8 vCPU-hours."]}}